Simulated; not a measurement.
{"film": "amorphous In₂O₃", "defect": "one added H", "method": "Plane-wave PAW DFT in VASP 6.6.1, with the potentials In_d, Ga_d_GW, Zn, O and H, at 450 eV, in a periodic amorphous cell of about 72 metal atoms, made self-consistent at the one k-point (¼, ¼, ¼). Each run begins with a rough one in PBEsol, which in a charged cell gives a BRMIX warning, as it starts from neutral atoms. Every run is a single point at a structure that r²SCAN relaxed in our DFT code, in a cell that a learned potential had quenched. A defect's structure is a minimum from a search about one site. It needn't be the lowest there, nor its charge the stable one. The cell has one defect for about 100 O, and a uniform background cancels any charge. Its O are matched to the perfect film's by the least movement, which also names any vacant site, and a distance from the defect is from the nearest of that site and its H. r²SCAN and LAK are meta-GGAs, and HSE06 is a screened hybrid. A shift is a core electron's binding energy, as XPS sees it, less its element's mean in the perfect cell. An initial-state shift has no hole, and is that of the depth of r²SCAN's 1s level, for the metals too. A shift with the hole comes from the cost in total energy of taking an electron from one atom's O 1s, In 3d, Ga 2p or Zn 2p shell and out of the cell, while the valence electrons relax, without spin, and the atoms and the other core electrons are held. That cost less the 1s level's depth is set against its mean over eight O, or two atoms of that metal, drawn at random from the perfect cell, and the difference is added to the initial-state shift. A defect's cell is aligned with the perfect one on the levels of the half of the atoms that lie furthest from the defect. The atoms described are any hydroxyl's O, the nearest metal to any H on metal and, where electrons are trapped, the nearby metal or pair of metals whose spheres gain most s electrons in r²SCAN. Beside an H, those must also match the metals that hold the electrons in our DFT code. If that leaves no O or no metal, the most changed one is added, which is that within 4 Å whose 1s level the defect moves most, up or down. In, Ga and Zn count as bonded to O within 2.65, 2.35 and 2.5 Å, and to H within 2.45, 2.2 and 2.25, and H to O within 1.3.", "film's_making": "The film is modelled by 7 cubic, periodic and stoichiometric cells of 180 atoms, with no surface and no hydrogen of their own. A learned potential cooled each from a melt, at 30 K/ps from 1,900 to 700 K, at no pressure. Most compositions were cooled more slowly, but those like this one then tend to crystallise. 5 more of this film's cells were dropped for beginning to crystallise. r²SCAN relaxed the cells to zero pressure, though a cube keeps a shear stress of about 1 GPa, and aged them: it put a vacancy (neutral, and +2) or a proton at each O, or a hydride beside each metal atom, relaxed, undid that and relaxed again, and kept any form that was over 0.04 eV lower with no O–O or metal–metal bond. A wider search can still find lower ones. A sputtered or ALD film isn't made so, and its structure may differ.", "known_errors": "An initial-state shift can have the wrong sign beside a defect: in our first 450 or so defects, r²SCAN's hole added 0.4 to 1.0 eV at a hydroxyl, and took 0.3 to 1.0 eV from a metal with trapped electrons, 0.2 ± 0.1 from a hydride's metal and 0.1 ± 0.2 from an O beside a vacancy. Beside a charged defect that was alone, with no free carriers, the shifts would be roughly 0.2 eV higher for each positive charge and lower for each negative one, which can be 100% of them, and that isn't added. The few drawn atoms leave the zero of the shifts with a hole unsure by about 0.04 eV, or 8% of a shift of 0.5 eV. In five defects' cells, a cutoff of 600 eV or four k-points moved r²SCAN's shifts by at most 0.01 eV, or 2% of their mean size. Between gases, such shifts were within about 5% of those of PySCF with all electrons, though each metal had only two or three gases. No larger cell was tried, and no second code has repeated a film.", "lab_check": "Against hydroxyls' measured O 1s shifts in eight crystalline hydroxides and oxyhydroxides, r²SCAN's were 14% (0.16 eV) off on average, mostly too small, which passes our bar of 25%. LAK's and HSE06's were 12% off. In amorphous InGaZnO₄, ZnGa₂O₄ and ZnAl₂O₄, seven separations of O 1s from a metal's line, less the same in that metal's own oxide, were 92% (0.23 eV) off in r²SCAN, which misses that bar, though the sources themselves scatter by 0.1 to 0.3 eV. The shifts of metal–metal bonds in GaSe and InSe had the right sign and were 33% too small, but are too few for a test. No shift at a vacancy or a hydride was checked.", "series": "XPS shifts: added H atoms in amorphous In₂O₃", "cell": {"name": "cell 7, site 129", "atoms_with_no_defect": "In72 O108", "side_Å": 13.59, "film's_density_g/cm³": 6.77}, "charge": "−1", "hydrogen_is": "a hydroxyl", "atoms_within_4_Å_of_the_defect_or_described_below,_by_their_numbers_in_this_cell,_xyz_in_Å": "H 180: 0.00 0.00 0.00; O 162: -0.52 -0.76 -0.31; O 168: -0.25 1.80 -1.20; In 34: -1.04 0.19 -2.33; O 148: -1.68 1.05 1.76; In 55: 0.84 -2.54 0.04; In 1: -2.18 -1.19 1.05; O 75: 2.02 0.97 1.67; O 116: 2.42 -1.46 -0.62; In 24: -0.96 2.72 0.57; O 129: 1.62 -2.04 1.99; O 105: 0.89 -0.54 -3.24; O 176: -0.90 -3.08 1.15; In 31: 3.31 -0.63 1.09; O 139: -3.02 0.88 -1.91; O 130: -3.19 -1.97 -0.74; O 85: 0.11 -3.45 -1.77; O 112: -1.53 -1.65 -3.21; O 145: -2.00 -1.49 3.12", "about_this_form": ["In r²SCAN this form's highest filled level lies over the conduction edge or within 0.3 eV of it, so in a larger cell the band may take its electrons.", "Its H is bonded as at charge +1, and metals nearby trap the two further electrons. Except in Ga-rich films with no In, such forms nearly always lie over their site's form at +1 in HSE06, even with the Fermi level at the conduction edge.", "The film doesn't go back once this defect is undone, so its changes include a lasting rearrangement."], "atoms": [{"line": "O 1s of atom 162", "is": "a hydroxyl's O", "neighbours_(and_how_many_O_each_metal_has)": "In at 2.19 Å (6 O), In at 2.27 Å (6 O), In at 2.29 Å (5 O); H at 0.973 Å", "from_the_defect_Å": 0.97, "in_the_perfect_film": "In at 2.12 Å (4 O), In at 2.18 Å (6 O), In at 2.25 Å (6 O), In at 2.28 Å (5 O)", "moved_from_there_Å": 0.3, "initial-state_shift_in_r²SCAN_eV": 1.13, "of_which_the_change_from_the_perfect_film_eV": 0.5, "shift_with_the_hole_eV": {"r²SCAN": 1.96, "LAK": 2.09, "HSE06": 1.95}}, {"line": "In 3d of atom 24", "is": "a metal with a share of the trapped electrons", "neighbours": "O at 2.12, 2.17 and 2.19 Å; nearest metal In at 3.19 Å", "from_the_defect_Å": 2.94, "in_the_perfect_film": "O at 2.04, 2.04, 2.05 and 2.12 Å; nearest metal In at 3.21 Å", "moved_from_there_Å": 1.95, "s_electrons_gained_in_r²SCAN": 0.15, "initial-state_shift_in_r²SCAN_eV": 0.39, "of_which_the_change_from_the_perfect_film_eV": 0.05, "shift_with_the_hole_eV": {"r²SCAN": -0.58, "LAK": -0.61, "HSE06": -0.7}}], "other_atoms_within_4_Å": {"columns": "the atom (and its neighbours), its distance from the defect in Å, its initial-state shift in r²SCAN, and the change in that from the perfect film, in eV", "rows": ["O 168 (In3) 2.18 -0.18 -0.15", "In 34 (5 O) 2.56 0.23 -0.01", "O 148 (In4, was In3) 2.65 0.00 -0.21", "In 55 (6 O) 2.68 -0.21 0.09", "In 1 (6 O) 2.69 0.33 0.26", "O 75 (In3) 2.80 -0.36 -0.59", "O 116 (In3) 2.89 -0.48 0.04", "O 129 (In4) 3.27 -0.07 0.05", "O 105 (In4) 3.40 0.18 -0.05", "O 176 (In4) 3.41 0.18 -0.18", "In 31 (6 O) 3.54 -0.80 -0.09", "O 139 (In3) 3.68 -0.35 -0.10", "O 130 (In4) 3.82 0.37 -0.17", "O 85 (In4) 3.88 0.83 0.01", "O 112 (In4) 3.92 0.05 -0.03", "O 145 (In4) 4.00 -0.21 -0.24"]}, "initial-state_shifts_in_r²SCAN_of_the_cell's_107_O_other_than_a_hydroxyl's": {"mean_change_from_the_perfect_film_of_the_12_within_4_Å_eV": -0.14, "greatest_eV": {"here": 0.94, "at_the_same_sites_in_the_perfect_film": 0.82}, "number_over_+0.8_eV": {"here": 2, "at_the_same_sites_in_the_perfect_film": 1}}, "rough_addition_to_the_shifts_beside_the_defect_if_it_were_alone,_with_no_background_or_free_carriers,_as_a_point_charge_in_the_film's_calculated_static_permittivity_eV": -0.16, "mean_seconds_for_one_hole_on_16_vCPUs,_with_the_last_two_starting_from_r²SCAN's_orbitals": {"the start in PBEsol": 272, "r²SCAN": 406, "LAK": 600, "HSE06": 2167}, "run_times": ["r²SCAN ground state, with core levels and field gradients, in VASP, 2 runs (180 to 181 atoms): 506 to 638 s each on 16 vCPUs (AMD EPYC, Intel Xeon).", "single points with a core hole in r²SCAN, then LAK, then HSE06, in VASP, 2 runs (181 atoms): 2,932 to 3,964 s each on 16 vCPUs (AMD EPYC, Intel Xeon).", "LAK ground state, with core levels and field gradients, in VASP (181 atoms): 807 s on 16 vCPUs (AMD EPYC).", "HSE06 ground state, with core levels and field gradients, in VASP (181 atoms): 2,364 s on 16 vCPUs (Intel Xeon)."]}